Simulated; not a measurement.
{"formula": "Bi2PuO4Cl", "space_group": "P4/mmm", "property": "relaxed structure and formation energy", "method": {"name": "r²SCAN", "program": "dft", "known_error": "On compounds of Pa to Cm in our tests, with or without rVV10, it missed over 50 measured formation enthalpies by 0.07 to 0.08 eV per atom and 147 volumes by 2.2% on average."}, "notes": ["A learned potential took the relaxation's first steps, and DFT finished it. No distortion of lower symmetry was looked for, except any that an order of spins or orbitals brings, so the crystal may be unstable against one.", "The values with spin–orbit coupling rest on a further run, with no atom moved and the spins started along c. All the others leave it out. With Pa to Cm we haven't tested the coupling's effect on the formation energy against measurement, and it can differ much between functionals and between programs.", "The hull is built from a list of measured and predicted phases of these elements, in the same method. Most of those were relaxed by a learned potential and then loosely by DFT, which in a few left the potential's cell as it was.", "In our tests the cohesive energies of Th to Cm missed by up to 1 eV per atom.", "Without spin–orbit coupling, which lowers free atoms of Tl, Pb, Bi and Po, the cohesive energy is too high.", "The density takes Pu's mass number as 244.", "The states at the Fermi level are averaged over about 0.1 eV.", "Our list of phases has no other structure of this formula, so none was compared.", "A partly filled 5f shell has several states in r²SCAN, and a calculation can end in one that is up to 0.1 eV per atom above the lowest, with another gap and another ranking of the magnetic orders.", "The moments on plutonium are the spins alone, without the orbital moment, which opposes the spin and is usually as large or larger. The real moments on plutonium, and their order, may be quite different, or they may vanish. With five 5f electrons plutonium's real moment is about 1 μB at most, and with six it is zero, so a larger spin here doesn't mean a larger real moment.", "Plutonium has no stable isotope, so this crystal is radioactive.", "r²SCAN can give a metal moments that are too large, or that the real one lacks, and can choose the wrong order."], "caution": "Some of these results are doubtful; see the notes after them.", "values": {"formation_energy_eV_per_atom": -2.106, "energy_above_hull_meV_per_atom": 45, "cohesive_energy_eV_per_atom": 4.66, "band_gap_eV": 0.0, "states_at_fermi_level_per_eV_per_atom": 0.21, "unenhanced_sommerfeld_coefficient_mJ_per_K2_per_mol_of_atoms": 0.49, "density_g_per_cm3": 9.2, "volume_Å3_per_atom": 17.19, "magnetic_order": "ferromagnetic", "kind_of_order_is_decided_in_this_method": false, "net_moment_μB_per_formula_unit": 4.78, "formation_energy_with_spin_orbit_eV_per_atom": -2.002, "band_gap_with_spin_orbit_eV": 0.0, "states_at_fermi_level_with_spin_orbit_per_eV_per_atom": 0.21, "dimensions_of_bonding": 3, "is_polar": false, "nearest_neighbours_Å": {"Bi–O": 2.25, "Pu–O": 2.43, "Bi–Cl": 3.38}, "neighbours": {"Bi": "4 O at 2.25 Å and 4 Cl at 3.38 Å", "Pu": "8 O at 2.43 Å [PuO₈ cube]", "O": "2 Bi at 2.25 Å and 2 Pu at 2.43 Å", "Cl": "8 Bi at 3.38 Å"}, "shortest_distances_of_other_pairs_Å": {"Bi–Pu": 3.76, "Bi–Bi": 3.84, "Pu–Pu": 3.93}, "lowest_mixture_of_other_formulas": [{"formula": "Bi4O5Cl2", "space_group": "P2_1", "share_of_atoms": 0.458, "formation_energy_eV_per_atom": -1.378, "structure_is_by_analogy": true}, {"formula": "PuO2", "space_group": "Fm-3m", "share_of_atoms": 0.375, "formation_energy_eV_per_atom": -3.581, "structure_is_from": "the Materials Project"}, {"formula": "BiOCl", "space_group": "P4/nmm", "share_of_atoms": 0.125, "formation_energy_eV_per_atom": -1.415, "structure_is_from": "the Materials Project"}, {"formula": "Bi", "share_of_atoms": 0.042}], "energy_above_that_mixture_meV_per_atom": 45}, "structure": {"cell": {"a": 3.931, "c": 8.901}, "sites": [["Bi", "2g", 0, 0, 0.2844], ["Pu", "1c", 0.5, 0.5, 0], ["O", "4i", 0, 0.5, 0.1613], ["Cl", "1d", 0.5, 0.5, 0.5]], "relaxed_in": "r²SCAN", "before_relaxation": {"source": "a calculated one from the Alexandria database", "space_group": "P4/mmm", "cell": {"a": 3.956, "c": 8.933}, "sites": [["Bi", "2g", 0, 0, 0.2854], ["Pu", "1c", 0.5, 0.5, 0], ["O", "4i", 0, 0.5, 0.1593], ["Cl", "1d", 0.5, 0.5, 0.5]]}}, "notes_on_the_results": {"notes": ["Another state ties with parallel spins, which are shown by convention.", "Through its 4 O and 4 Cl, Bi shares faces with 5 Bi, edges with 4 Bi and 4 Pu, and corners with 8 Bi. Through its 8 O, Pu shares edges with 8 Bi and 4 Pu.", "The formation energy is relative to rhombohedral Bi, distorted δ-Pu (not its usual form, antiferromagnetic in r²SCAN, unlike the real metal), O₂ molecules and Cl₂ molecules.", "The magnetic order is undecided, since the lowest states are too close to rank with confidence.", "A distortion to a lower symmetry strains the crystal by up to 0.4%, which is averaged out in the structure that is given.", "Its electrons could fill whole bands, but these overlap the next by at least 1.38 eV. r²SCAN puts the filled 5f levels of plutonium too high and the empty ones too low, which can close a gap, and then makes its magnetic order unreliable. Such salts are usually insulators, so the real crystal may well have a gap."]}, "run_times": {"relaxation_and_ground_state": ["The learned potential PET-OMat, first guess at the structure, which DFT may not use (8 atoms): 8 s on 4 vCPUs (AMD EPYC).", "r²SCAN single point, 20 runs (spin-polarised): from 23 s (8 atoms, 64 k-points) to 83 s (16 atoms, 98 k-points, light settings) on 4 vCPUs (Intel Xeon), summing to 15 min.", "r²SCAN single point, 7 runs (spin-polarised): from 9 s (16 atoms, 108 k-points, light settings) to 97 s (16 atoms, 324 k-points) on 16 vCPUs (Intel Xeon), summing to 4.5 min.", "r²SCAN relaxation, 4 runs (8 atoms, spin-polarised): from 78 s to 2.4 min (both of those: 648 k-points, 6 steps) on 16 vCPUs (Intel Xeon), summing to 7.3 min.", "r²SCAN single point with band energies (8 atoms, 648 k-points, bands at 275 k-points, spin-polarised): 89 s on 16 vCPUs (Intel Xeon).", "r²SCAN single point with density of states (8 atoms, 128 k-points, 1,024-point k-mesh for the density of states, spin-polarised): 25 s on 16 vCPUs (Intel Xeon).", "r²SCAN+SOC single point with density of states (8 atoms, 128 k-points, 1,024-point k-mesh for the density of states): 2.5 min on 16 vCPUs (Intel Xeon).", "Together these used 5.4 vCPU-hours."]}}